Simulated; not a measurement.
{"formula": "BiAlTe3", "space_group": "P2_1/m", "property": "refractive index and optical absorption", "method": {"name": "r²SCAN with spin–orbit coupling, by independent particles, with the shift that would give HSE06's gap without the coupling, and without excitons, local fields or phonons", "program": "dft"}, "notes": ["Optical spectrum by independent particles, in the DFT code with r²SCAN and spin–orbit coupling, on the structure that r²SCAN+rVV10 relaxed, without excitons, local fields or phonons. Each transition is smeared by 0.1 eV, which limits how well an onset is placed.", "The remaining notes are on the crystal's structure and ground state.", "The ground state's two gaps alone don't show whether spin–orbit coupling has inverted the bands.", "Without spin–orbit coupling, the gap in r²SCAN+rVV10 of a compound of Pb, Bi or Po can be far wider than the real one, as it is in PbTe and Bi₂Te₃.", "With spin–orbit coupling a gap in r²SCAN+rVV10 is usually too narrow, unless the bands are inverted, so it needn't be nearer the real one than the gap without."], "caution": "Some of these results are doubtful; see the notes after them.", "structure": {"cell": {"a": 8.189, "b": 4.144, "c": 10.801, "beta": 91.36}, "sites": [["Bi", "2e", 0.2114, 0.25, 0.0672], ["Al", "2e", 0.4517, 0.25, 0.6162], ["Te", "2e", 0.0098, 0.25, 0.8193], ["Te", "2e", 0.5026, 0.25, 0.8487], ["Te", "2e", 0.7193, 0.25, 0.4773]], "relaxed_in": "r²SCAN+rVV10", "starting_structure": "a calculated one from the Alexandria database"}, "values": {"refractive_index_at_589_nm": null, "onset_of_direct_absorption_at_1_per_μm_eV": null}, "ground_state": {"method": "r²SCAN+rVV10", "program": "dft", "energy_above_hull_meV_per_atom": 99, "magnetic_order": "none"}, "notes_on_the_results": {"notes": ["Since the unshifted direct gap with the coupling is so narrow, none of the figures in these notes is given as a value.", "Every transition is moved up by 0.20 eV, which without the coupling would make the least direct gap 0.65 eV, as in HSE06. The coupling narrows r²SCAN's least direct gap by 0.31 eV, to 0.14 eV, which the shift makes 0.34 eV. It narrows r²SCAN's band gap by 0.32 eV, and the same change turns the 0.63 eV in HSE06 into 0.31 eV.", "Averaged over polarisations, absorption reaches 1 per μm (10⁴ cm⁻¹) at 0.80 eV, which is 0.49 eV above the band gap of 0.31 eV, and 10 per μm at 1.24 eV. At 589 nm (2.10 eV) it is 25 per μm. Direct absorption that is under 1 per μm, but can still matter in a thick piece, begins at the least direct gap of 0.34 eV.", "Some polarisation reaches 1 per μm at 0.53 eV, and at 1.09 eV all of them do, a spread of 0.56 eV. The first polarisation lies at 11° from a and the last at 3° from c, 83° apart. In between, the strongest absorption falls back to 1.1 per μm, at 0.68 eV.", "Up to 7 eV, the mean ε₂, smoothed by 0.1 eV, has peaks of 9.7 at 1.7 eV and 11 at 3.5 eV.", "With the ions held, the mean permittivity is 13.48 in the static limit, for a long-wave index of 3.67 and a birefringence of 0.991. At 589 nm the mean refractive index is 3.43 (3.45 at 4° from a, 3.29 along b and 3.65 nearly perpendicular to the ab plane), with a birefringence of 0.356. That photon's energy lies above the direct gap, so the index there is the real part of a complex one, and can change fast with the wavelength. The mean index doesn't rise from 656 nm to 486, where it is 3.42 and 3.40, so it has no Abbe number.", "Sunlight (AM1.5G) offers 68.8 mA/cm² above the band gap of 0.31 eV, of which a film 500 nm thick on a mirror, with no reflection at its front, absorbs 60.6. With only the radiative loss of a perfect absorber with that gap, the film's efficiency would be 4.8%.", "Without the coupling, by the same functional and shift, absorption would reach 1 per μm at 1.24 eV, which is 0.61 eV above its band gap of 0.63 eV; the spread between polarisations would be 0.60 eV; at 589 nm the absorption would be 23 per μm and the index 4.29; the film's efficiency would be 12.9%.", "The shift exceeds the unshifted direct gap with the coupling, so the strength of the absorption near the edge is uncertain. With the coupling the unshifted direct gap is under 0.15 eV. In this sum one k-point at so narrow a gap stands for its whole cell of the mesh, or is missed, so the absorption near the edge and the permittivity can be out several times over."], "on_the_method": {"known_error": "Our tests don't cover a spectrum that fails its checks."}}, "run_times": {"this_property": ["r²SCAN single point, 2 runs (10 atoms): 11 s (30 k-points) and 23 s (120 k-points) on 4 vCPUs (AMD EPYC).", "r²SCAN single point with band energies (10 atoms, 72 k-points, bands at 118 k-points): 13 s on 16 vCPUs (AMD EPYC).", "r²SCAN single point with band energies (10 atoms, 72 k-points, bands at 16 k-points): 18 s on 4 vCPUs (AMD EPYC).", "HSE06 single point with band energies (10 atoms, 48 k-points, bands at 7 k-points): 25 s on 16 vCPUs (Intel Xeon).", "r²SCAN+SOC single point with band energies (10 atoms, 40 k-points, with a search for the band edges over many further k-points): 19 s on 16 vCPUs (AMD EPYC).", "r²SCAN+SOC ground state and band symmetries (10 atoms, 96 k-points): 1.9 min on 16 vCPUs (AMD EPYC).", "r²SCAN+SOC single point with independent-particle optics (10 atoms, 108 k-points, 864-point k-mesh for the optics, 258 bands): 8.6 min on 16 vCPUs (AMD EPYC).", "r²SCAN single point with independent-particle optics (10 atoms, 108 k-points, 864-point k-mesh for the optics, 129 bands): 54 s on 16 vCPUs (AMD EPYC).", "r²SCAN single point with independent-particle optics (10 atoms, 100 k-points, 50-point k-mesh for the optics, 129 bands, k·p interpolation between the k-points): 88 s on 4 vCPUs (AMD EPYC).", "Together these used 3.5 vCPU-hours."]}}